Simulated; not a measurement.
{"material": "amorphous SiO₂/largely crystalline HfO₂ with an oxide layer of 50% Al and 50% Hg", "family": "dipole layers between amorphous silica and largely crystalline hafnia", "design": {"dopant": "Hg", "codopant": "Al", "share": 50}, "added_cations_1e14_per_cm2": {"Al": 3.63, "Hg": 3.63}, "method": "Learned potentials made this structure. NEP89 quenched the two films, and PET-MAD relaxed them, and then, with every mass set to 25 u, melted the middle of the stack at 5000 K, held it at 3200 K for 4.5 ps, cooled it to 1400 K in 9 ps and then to 100 K, and relaxed it. r²SCAN at 500 eV (PAW, Γ point, dipole correction) then relaxed it for up to 12 steps, towards 0.12 eV/Å. Atoms tagged 0 stayed where the potentials put them, and those tagged 2 moved as one body. The undoped stacks' and crystalline oxides' values were calculated beforehand in the DFT code, with the same PAW files. A threshold shift is the vacuum step of a blank, which is the same stack with a layer of HfO₂, less this stack's.", "check_against_measurements": "This method missed its check: for six elements, differences between mean shifts were 0.32 V off, where 0.25 was allowed and predicting no change gives 0.44. That supports a large change's direction, and not its size. The other quantities are unchecked. Measured with Al alone, in other stacks: +40 mV for each 10¹⁴/cm² (Suarez-Segovia et al., IEEE Electron Device Letters), and +0.12 V for 0.56 nm of its oxide (Zheng et al., IEEE Transactions on Electron Devices, 2022). No measured shift was compared for Hg.", "limits": "There is no silicon channel, gate metal or fixed charge, and the layer was put at the interface by hand. The potentials have no explicit long-range electrostatics. PET-MAD's energies favour large dipoles more than r²SCAN's do, so it probably exaggerates differences between layers. The slab's free faces can set its gap. The melt's height is fixed by an assumed volume for each oxide, which the added thickness mostly repeats.", "note": "This is one small glass. Its step scatters from glass to glass by 0.6 to 1.2 V, depending on the layer, so only the mean of many is a prediction. A state's shares are as the DFT code divides it among the atoms, and another division would give other shares.", "zero_of_the_shifts": "The blank only adds HfO₂ to HfO₂, which should shift nothing, yet its vacuum step lies 0.26 ± 0.05 V from that of the stack with no layer, for an unknown cause. So the zero of these shifts is unsure by about that much, and those from the blank were mostly more negative than the measured ones.", "threshold_shift_of_all_cells_V": {"mean": -0.323, "standard_error": 0.075, "cells": 103, "mean_from_the_stack_with_no_layer": -0.052}, "r2SCAN": {"vacuum_step_hafnia_less_silica_eV": -1.183, "slab_gap_eV": 1.444, "highest_filled_state_shares": {"O": 0.9, "Si": 0.02, "Hf": 0.01, "Hg": 0.06, "Al": 0.01}, "lowest_empty_state_shares": {"O": 0.49, "Si": 0.02, "Hf": 0.02, "Hg": 0.46, "Al": 0.0}, "threshold_shift_V": -0.107, "largest_force_left_eV_per_angstrom": 0.329, "dopants": {"Al": {"effective_coordination_number": 4.25, "oxygen_bond_angstrom": 1.802, "share_of_its_oxygens_on_Si": 0.47, "share_of_its_oxygens_on_Hf": 0.4}, "Hg": {"effective_coordination_number": 2.77, "oxygen_bond_angstrom": 2.124, "share_of_its_oxygens_on_Si": 0.55, "share_of_its_oxygens_on_Hf": 0.45}}, "Si_O_Si_bridges": 43, "oxygens_on_one_Si": 10, "O_O_bonds": 0}, "structure_from_the_learned_potentials": {"cell_angstrom": [10.5, 10.5, 29.0], "elements": "O O O Si O Si Si Si Si O O O Si O O Si O O Si O Si O O Si O Si O Si O Si O O O O O Si O O Si O Si O O O O O O Si O O O O O O O Si O Si Si Si Si O Si O O O O O Si O O O O Hf O Hf Hf O O O O O O O O O Hf Hf O O O Hf O Hf O O O O Hf O Hf O O O Hf O Hf Hf O O O O Hf Hf Hf O Hf Hf O Hf O O O Hf Hf Hf O O O Hf O Hf O O O O O O O O Hf O O O O O Hg O O Hg Al O O Al O Hg O Hg O Al O Al", "tags": "101001111001011111000011000010001111110101010010000100011110101101010100221221221222211121211122222122112111212212211112111122121221112121111222111111111111111111", "positions_angstrom": [[2.91, 5.6, 10.198], [8.64, 5.703, 7.663], [2.152, 9.781, 9.344], [5.654, 4.928, 6.854], [6.681, 10.021, 8.963], [5.348, 0.354, 8.801], [0.582, 4.168, 12.135], [3.462, 6.737, 11.245], [1.696, 4.908, 9.405], [6.353, 4.644, 8.3], [8.553, 8.902, 7.545], [1.105, 2.639, 12.406], [1.719, 0.686, 8.644], [7.805, 1.339, 13.606], [9.455, 4.163, 12.358], [9.038, 0.565, 10.938], [4.391, 9.686, 8.187], [10.478, 0.426, 11.708], [2.967, 1.622, 6.075], [2.766, 3.223, 5.764], [8.082, 9.222, 9.042], [2.188, 3.916, 8.133], [6.536, 7.895, 12.115], [1.296, 1.356, 11.473], [8.873, 7.211, 5.516], [7.969, 4.474, 8.51], [9.904, 9.843, 5.504], [2.728, 4.519, 6.718], [8.639, 2.108, 10.824], [0.227, 0.651, 6.045], [0.451, 7.987, 6.886], [4.494, 1.259, 5.582], [6.959, 3.481, 12.329], [9.168, 10.366, 9.501], [8.19, 4.507, 10.088], [3.356, 8.724, 8.993], [1.395, 1.672, 9.876], [8.205, 8.057, 10.163], [8.563, 2.838, 6.122], [4.435, 9.676, 12.625], [8.208, 5.837, 6.093], [4.799, 0.767, 10.295], [2.876, 1.287, 7.669], [5.185, 1.641, 12.781], [8.455, 3.114, 7.736], [5.592, 3.574, 5.988], [1.316, 5.127, 13.138], [9.53, 8.482, 6.332], [0.432, 0.506, 7.661], [6.58, 5.996, 6.045], [1.726, 0.815, 5.383], [2.451, 7.63, 12.153], [4.114, 5.325, 6.979], [0.811, 6.047, 8.672], [7.326, 1.817, 5.707], [7.955, 8.498, 11.741], [6.195, 2.456, 17.711], [4.33, 0.63, 11.861], [6.89, 3.074, 16.333], [1.43, 6.865, 7.42], [6.53, 2.333, 13.417], [1.761, 5.754, 6.269], [8.286, 3.576, 11.413], [0.732, 4.269, 10.505], [8.563, 4.352, 5.437], [4.435, 5.945, 12.267], [5.712, 1.647, 7.821], [4.053, 7.932, 10.221], [5.797, 2.002, 6.25], [9.693, 10.445, 14.923], [2.737, 7.598, 8.05], [9.898, 2.016, 5.741], [8.188, 3.04, 21.804], [9.661, 10.039, 23.188], [2.011, 9.218, 14.606], [9.663, 3.039, 23.188], [1.824, 8.289, 22.085], [6.832, 8.185, 20.022], [0.457, 4.787, 23.556], [2.937, 6.539, 21.8], [4.218, 1.372, 19.71], [5.658, 6.541, 21.606], [8.516, 1.29, 23.617], [3.265, 4.789, 23.614], [8.185, 6.542, 21.804], [1.536, 1.149, 19.784], [2.688, 4.871, 18.15], [0.887, 10.138, 15.829], [0.456, 8.29, 23.559], [3.894, 6.617, 17.921], [5.657, 10.039, 21.607], [5.234, 10.123, 19.491], [4.446, 7.88, 14.322], [0.043, 6.511, 19.507], [0.41, 3.038, 21.6], [5.705, 1.289, 23.563], [2.939, 3.039, 21.8], [8.516, 8.291, 23.617], [4.411, 3.038, 23.19], [4.228, 4.848, 19.661], [7.074, 1.29, 22.092], [3.264, 1.29, 23.614], [1.54, 4.85, 19.964], [9.152, 9.999, 17.892], [7.076, 4.79, 22.09], [1.14, 9.428, 17.714], [2.729, 8.232, 18.404], [0.101, 10.001, 19.454], [0.408, 10.038, 21.601], [4.272, 8.296, 19.799], [0.408, 6.54, 21.602], [8.517, 4.792, 23.616], [7.998, 8.339, 18.403], [7.072, 8.291, 22.094], [1.826, 4.788, 22.085], [6.762, 1.352, 19.974], [10.472, 3.079, 19.524], [2.7, 1.489, 18.126], [6.779, 4.838, 19.657], [4.408, 10.039, 23.191], [6.143, 3.035, 14.858], [1.28, 3.194, 18.027], [9.487, 4.843, 19.837], [5.369, 6.554, 19.45], [1.825, 1.29, 22.084], [9.662, 6.54, 23.188], [8.911, 6.499, 18.119], [5.706, 4.789, 23.561], [1.904, 1.208, 16.293], [4.409, 6.538, 23.191], [5.66, 3.038, 21.606], [7.971, 1.201, 18.269], [1.56, 8.335, 20.012], [7.335, 4.556, 16.763], [3.264, 8.289, 23.612], [6.639, 9.998, 18.095], [0.456, 1.29, 23.556], [3.806, 3.132, 17.94], [9.514, 8.315, 19.815], [6.414, 7.146, 17.748], [5.296, 3.072, 19.43], [2.936, 10.04, 21.801], [8.185, 10.04, 21.804], [5.704, 8.289, 23.566], [7.826, 10.21, 11.645], [8.97, 8.568, 12.976], [3.554, 5.375, 14.058], [1.375, 6.579, 18.008], [2.718, 0.759, 11.946], [5.41, 7.54, 16.07], [3.051, 8.645, 13.396], [9.521, 1.203, 19.709], [8.816, 3.122, 18.347], [5.743, 8.692, 13.401], [6.802, 9.415, 14.533], [9.582, 2.358, 14.808], [2.789, 4.926, 15.976], [1.023, 3.91, 15.329], [3.68, 10.052, 18.026], [8.315, 10.039, 13.912], [7.966, 1.831, 16.28], [8.162, 4.824, 18.399]]}, "structure_after_r2SCAN": {"cell_angstrom": [10.5, 10.5, 29.0], "elements": "O O O Si O Si Si Si Si O O O Si O O Si O O Si O Si O O Si O Si O Si O Si O O O O O Si O O Si O Si O O O O O O Si O O O O O O O Si O Si Si Si Si O Si O O O O O Si O O O O Hf O Hf Hf O O O O O O O O O Hf Hf O O O Hf O Hf O O O O Hf O Hf O O O Hf O Hf Hf O O O O Hf Hf Hf O Hf Hf O Hf O O O Hf Hf Hf O O O Hf O Hf O O O O O O O O Hf O O O O O Hg O O Hg Al O O Al O Hg O Hg O Al O Al", "tags": "101001111001011111000011000010001111110101010010000100011110101101010100221221221222211121211122222122112111212212211112111122121221112121111222111111111111111111", "positions_angstrom": [[2.996, 5.612, 10.091], [8.64, 5.703, 7.663], [2.178, 9.797, 9.359], [5.654, 4.928, 6.854], [6.681, 10.021, 8.963], [5.348, 0.351, 8.772], [0.527, 4.093, 12.2], [3.578, 6.703, 11.158], [1.731, 4.926, 9.396], [6.353, 4.644, 8.3], [8.553, 8.902, 7.545], [0.952, 2.538, 12.438], [1.719, 0.686, 8.644], [7.774, 1.44, 13.455], [9.401, 4.124, 12.392], [9.088, 0.548, 10.9], [4.398, 9.687, 8.146], [10.527, 0.319, 11.637], [2.967, 1.622, 6.075], [2.766, 3.223, 5.764], [8.082, 9.222, 9.042], [2.188, 3.916, 8.133], [6.568, 7.895, 12.043], [1.29, 1.311, 11.438], [8.873, 7.211, 5.516], [7.969, 4.474, 8.51], [9.904, 9.843, 5.504], [2.728, 4.519, 6.718], [8.74, 2.108, 10.815], [0.227, 0.651, 6.045], [0.451, 7.987, 6.886], [4.494, 1.259, 5.582], [6.878, 3.494, 12.131], [9.155, 10.385, 9.463], [8.28, 4.529, 10.069], [3.373, 8.733, 8.965], [1.382, 1.698, 9.867], [8.275, 8.047, 10.137], [8.563, 2.838, 6.122], [4.429, 9.676, 12.526], [8.208, 5.837, 6.093], [4.786, 0.784, 10.258], [2.876, 1.287, 7.669], [5.132, 1.672, 12.752], [8.455, 3.114, 7.736], [5.592, 3.574, 5.988], [1.197, 4.885, 13.424], [9.53, 8.482, 6.332], [0.432, 0.506, 7.661], [6.58, 5.996, 6.045], [1.726, 0.815, 5.383], [2.543, 7.47, 12.163], [4.114, 5.325, 6.979], [0.811, 6.047, 8.672], [7.326, 1.817, 5.707], [8.026, 8.423, 11.718], [6.331, 2.679, 17.428], [4.319, 0.646, 11.811], [7.011, 3.352, 16.094], [1.43, 6.865, 7.42], [6.488, 2.401, 13.289], [1.761, 5.754, 6.269], [8.276, 3.56, 11.35], [0.86, 4.373, 10.65], [8.563, 4.352, 5.437], [4.603, 5.837, 12.068], [5.712, 1.647, 7.821], [4.094, 7.957, 10.189], [5.797, 2.002, 6.25], [9.788, 10.621, 14.561], [2.737, 7.598, 8.05], [9.898, 2.016, 5.741], [8.368, 3.283, 21.487], [9.842, 10.282, 22.871], [2.072, 9.288, 14.511], [9.843, 3.282, 22.872], [2.004, 8.532, 21.768], [7.02, 8.48, 19.686], [0.637, 5.03, 23.239], [3.117, 6.782, 21.484], [4.401, 1.482, 19.424], [5.838, 6.784, 21.29], [8.696, 1.533, 23.3], [3.445, 5.032, 23.298], [8.366, 6.785, 21.488], [1.691, 1.497, 19.351], [2.926, 5.124, 17.848], [0.93, 10.331, 15.624], [0.637, 8.532, 23.242], [4.122, 6.832, 17.64], [5.837, 10.282, 21.29], [5.516, 10.288, 19.192], [4.53, 7.868, 14.183], [0.242, 6.757, 19.19], [0.591, 3.281, 21.284], [5.886, 1.531, 23.247], [3.12, 3.282, 21.483], [8.697, 8.534, 23.3], [4.591, 3.281, 22.874], [4.42, 5.051, 19.347], [7.255, 1.533, 21.775], [3.444, 1.533, 23.297], [1.704, 4.992, 19.593], [9.44, 10.26, 17.487], [7.256, 5.033, 21.774], [1.474, 9.813, 17.506], [2.969, 8.452, 18.129], [0.292, 10.262, 19.17], [0.588, 10.281, 21.285], [4.461, 8.515, 19.51], [0.589, 6.782, 21.285], [8.698, 5.034, 23.299], [8.223, 8.582, 18.064], [7.253, 8.533, 21.777], [2.006, 5.03, 21.768], [6.943, 1.571, 19.648], [10.633, 3.374, 19.194], [2.948, 1.471, 17.796], [6.967, 5.087, 19.378], [4.588, 10.281, 22.875], [6.165, 3.218, 14.679], [1.21, 3.736, 17.399], [9.658, 5.105, 19.556], [5.58, 6.755, 19.185], [2.005, 1.532, 21.768], [9.842, 6.782, 22.871], [9.148, 6.73, 17.791], [5.886, 5.031, 23.244], [1.914, 1.46, 15.957], [4.589, 6.78, 22.874], [5.841, 3.281, 21.29], [8.178, 1.443, 17.982], [1.738, 8.572, 19.695], [7.456, 4.834, 16.485], [3.444, 8.532, 23.296], [6.917, 10.239, 17.762], [0.637, 1.533, 23.239], [3.816, 3.238, 17.759], [9.699, 8.574, 19.462], [6.67, 7.316, 17.51], [5.408, 3.231, 19.179], [3.116, 10.282, 21.484], [8.365, 10.283, 21.487], [5.885, 8.532, 23.249], [7.931, 10.184, 11.687], [9.021, 8.473, 12.956], [3.899, 5.338, 13.899], [1.607, 6.843, 17.704], [2.718, 0.809, 11.944], [5.65, 7.484, 15.826], [3.102, 8.594, 13.344], [9.69, 1.451, 19.402], [8.95, 3.385, 18.08], [5.781, 8.759, 13.287], [6.842, 9.533, 14.375], [9.652, 2.439, 14.426], [3.131, 5.029, 15.744], [1.133, 4.082, 15.352], [4.012, 10.223, 17.642], [8.334, 10.111, 13.687], [8.181, 2.186, 15.993], [8.327, 5.097, 18.13]]}, "run_times": ["melt and quench of 2 cells with the learned potential PET-MAD, 64 runs (162 atoms): 2,296 to 6,358 s each on 4 vCPUs (AMD EPYC, Intel Xeon).", "r²SCAN relaxation, 126 runs (162 atoms): 115 to 1,462 s each on 16 vCPUs (AMD EPYC, Intel Xeon).", "HSE06 single point, 4 runs (162 atoms): 617 to 666 s each on 16 vCPUs (AMD EPYC)."]}